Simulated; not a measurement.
{"subject": "A step of wet etching: the Si–O bond of Si(OH)F₂–OSi(OH)₃, attacked in water by F⁻, with 3 further water molecules", "context": "The cluster is a free molecule that stands for one site of SiO₂, with no lattice to hold it. The etchant is met in ammonium fluoride and buffered HF. Clusters and etchants are crossed systematically, so this needn't be a workable etch, and one step's rate isn't a film's etch rate.", "cluster_smiles": "O[Si](O)(O)[O:2][Si:1](O)(F)F", "etchant_smiles": "[F-:3]", "numbered_atoms": "1 is the centre, 2 leaves it, and 3 or an atom like it attacks. Protons on N, O, S and halogens are free to move, so the names are of the starting forms.", "total_charge": -1, "method": {"search": "A learned potential (OrbMol-v2), with a correction for the solvent that we fitted to DFT, searched at random for the complexes, intermediates and saddles, with protons passing directly or by way of the other molecules. It kept only paths on which the named etchant breaks the named bond, though a water may bind the centre too, and which leave the cluster's other bonds whole. So an attack by another of the molecules, on another bond or on a capping group may be faster. Most of that search ran on a quicker network that we taught to copy the potential, which then refined the lowest. All structures are closed shells, so no path by way of radicals, or of the solid's own electrons and holes, was searched.", "structures_and_vibrations": "B3LYP-D4 in PySCF, in a C-PCM continuum of water with SMD's radii (but at least 2 Å for metals), then converged the lowest candidates, followed each saddle downhill to both its ends by relaxations in short steps, and gave the vibrations, by differences of its forces. Its basis is def2-SVP on H to F, and def2-TZVP on heavier atoms without the main groups' f functions, with diffuse functions on N, chalcogens and halogens. Every structure, vibration and energy here is from DFT or beyond. ", "energies": "Final energies are single points by PySCF, in the def2-TZVPD basis with density fitting, in SMD's continuum of water at 25 °C, with SMD18's radii for Br and I and at least 2 Å for each metal. Elements past Kr have def2's scalar-relativistic core potentials, and there is no other relativity, no spin–orbit coupling and no counterpoise correction. The second continuum is C-PCM, with 1.2 times the van der Waals radii (1.32 Å for H, and at least 2.4 Å for metals) and no surface tensions. The values in a vacuum are on the same structures. There most ions with two or more negative charges don't bind their last electrons, which only the basis holds in. CCSD(T) is a composite estimate of its basis limit in a vacuum, with ωB97M-V's solvation energy added: Hartree–Fock in quadruple zeta, MP2's correlation extrapolated from triple and quadruple zeta (both by PySCF), and Psi4's DLPNO-CCSD(T) less its local MP2 in triple zeta, with its normal cut-offs, but for a tight one on pairs and looser ones on triples. The bases are jun-cc-pV(n+d)Z for H, B to F and Al to Cl, cc-pwCVnZ for the d block, and aug-cc-pwCVnZ less its highest diffuse shell for the heavier p block, with core potentials from Cu on. The d block's outer cores and the heavier p block's d shells are correlated, and other cores are frozen. On 14 small reactions of ours, the local approximation was 0.014 eV (0.6% of their mean size) from canonical CCSD(T) on average, and at most 0.04 eV (3%), and bound every complex a little too weakly. ωB97M-V was repeated in def2-QZVPPD, as a check of the basis. Psi4 repeated ωB97M-V as a second code, with PCMSolver's IEF-PCM on the same spheres, in the median of five tilings. It began from PySCF's orbitals in a small basis, and took from PySCF SMD's surface tensions and any core potentials' integrals.", "charges_and_bond_orders": "Charges, Wiberg's bond orders (both in intrinsic atomic orbitals) and frontier levels are ωB97M-V's in SMD. Atoms are numbered by their lines in that point's own structure, and angles are in degrees.", "free_energies": "A free energy adds to each method's energy the zero-point and thermal terms of a rigid rotor and harmonic oscillator, with Grimme's free-rotor entropy for soft modes, at 1 mol/L. Each state is the lowest arrangement that was found for it, with no symmetry number or entropy of conformers, so values are for one bond. Changes of conformer and of hydrogen bonds, the moves of protons away from an intermediate's centre or within the reactants' and products' complexes, and a metal's uptake of water are all taken to be fast.", "barriers_and_rates": "The barrier is the largest rise in free energy along the path, from the separate reactants, their complex, or any intermediate that is reached before that rise's top. B3LYP-D4, with estimated thermal terms, judges which minima off the path are so reached. But where such a minimum seemed deep enough to raise the barrier, and its way in lay within about 30 kJ/mol of that top, ωB97M-V at 25 °C settles it for all methods. Every method's barrier is along the path that is lowest by ωB97M-V, which needn't be its own lowest. Rates are Eyring's, with no tunnelling or recrossing. The continuum is that of pure water at 25 °C at every temperature, which is a rough stand-in for a hot or concentrated bath, and its own entropy is counted in the energy. Bringing molecules together costs a gas's entropy here, so a barrier from the separate reactants probably grows too fast with temperature, by roughly 15 kJ/mol in 100 K, and these rates give no reliable activation energy."}, "known_errors": "These calculations missed their check against measurements, in every method. On 31 measured rates of molecules in water, ωB97M-V's barriers are 13 kJ/mol (17%) off on average, which is over a hundredfold in rate. It orders 49 of 53 clearly different pairs of molecules' rates rightly, but its differences are about as far off as the measured ones are large. Against 19 etch rates of Si, Ge and their compounds, each taken as one site's barrier, it's 27 kJ/mol (30%) off, and orders only 16 of 21 clear pairs rightly, so it doesn't predict selectivities. Its 22 activation energies are 30 kJ/mol (51%) too low on average. No molecule tested an oxidation, fluoride's attack on Si, or any bond of Si or Ge but Si–O, and nothing tested HfO₂, ZrO₂, a low-k film or any III–V compound but AlN. For Si–O bonds, ωB97M-V's barriers are 13 kJ/mol (19%) too high on average for four methylsiloxanes with H₃O⁺ and OH⁻, but 30 (30%) too low against six etch rates of silica. In our own tests, three new searches in place of the one, with an earlier and less thorough way of following them up, moved 102 barriers by 4 kJ/mol (6%) on average, 13 of them by over 10, and by at most 26. Converging and vibrating the structures again in a triple-zeta basis on every atom moved 21 smaller cases' barriers by 1.2 kJ/mol (1.4%) on average, and by at most 4. The forces leave out the grid's response. Adding it, on a finer grid, moved 34 structures' free energies by 0.3 kJ/mol on average (0.4% of a typical barrier), and by at most 3.", "separate_reactants": {"about": "The zero of every level is the cluster alone at 1 mol/L, and the etchant together with its waters at 1 mol/L, each in the continuum.", "cluster": {"centre": "Si6", "centre's_charge": 2.1, "centre's_neighbours": [{"atoms": "Si6–O5", "group": "O(Si), which leaves", "length_ang": 1.592, "bond_order": 0.76, "charge": -1.03, "hydrogen_bonds_accepted": 0}, {"atoms": "Si6–O7", "group": "OH", "length_ang": 1.607, "bond_order": 0.8, "charge": -0.91, "hydrogen_bonds_accepted": 0, "angle_from_the_leaving_atom": 111}, {"atoms": "Si6–F8", "group": "F", "length_ang": 1.597, "bond_order": 0.64, "charge": -0.58, "hydrogen_bonds_accepted": 0, "angle_from_the_leaving_atom": 110}, {"atoms": "Si6–F9", "group": "F", "length_ang": 1.595, "bond_order": 0.65, "charge": -0.57, "hydrogen_bonds_accepted": 0, "angle_from_the_leaving_atom": 109}], "highest_filled_eV": -11.676, "lowest_empty_eV": 0.455}, "etchant_with_its_waters": {"molecules": "F⁻ + 3 H₂O", "highest_filled_eV": -11.043, "imaginary_modes_counted_as_real_per_cm": ["44i"]}}, "mechanism": "associative: the centre takes a new group, and the bond breaks afterwards", "lowest_path_found": [{"point": "the reactants' complex", "molecules": "Si₂H₄O₅F₂ + F⁻ + 3 H₂O", "free_energy_at_25_C_kJ_per_mol": {"ωB97M-V": -10.3, "PBE0-D3(BJ)": -18.7, "r²SCAN-D4": -23.5, "LC-ωPBE-D3(BJ)": -6.5, "ωB97M-V in C-PCM": -19.9}, "energy_without_thermal_terms_by_ωB97M-V_kJ_per_mol": -86.9, "centre": "Si6", "centre's_charge": 2.06, "centre's_neighbours": [{"atoms": "Si6–O5", "group": "O(Si), which leaves", "length_ang": 1.601, "bond_order": 0.75, "charge": -1.03, "hydrogen_bonds_accepted": 0}, {"atoms": "Si6–O7", "group": "OH", "length_ang": 1.59, "bond_order": 0.86, "charge": -0.96, "hydrogen_bonds_accepted": 0, "angle_from_the_leaving_atom": 116}, {"atoms": "Si6–F8", "group": "F", "length_ang": 1.607, "bond_order": 0.62, "charge": -0.59, "hydrogen_bonds_accepted": 0, "angle_from_the_leaving_atom": 109}, {"atoms": "Si6–F9", "group": "F", "length_ang": 1.602, "bond_order": 0.63, "charge": -0.58, "hydrogen_bonds_accepted": 0, "angle_from_the_leaving_atom": 108}]}, {"point": "saddle 1", "what": "Between the two ends of its descents, Si6–F10 forms.", "unstable_mode_per_cm": "201i", "that_mode_mostly_changes": ["Si6–F10"], "free_energy_at_25_C_kJ_per_mol": {"ωB97M-V": 6.1, "PBE0-D3(BJ)": 9.4, "r²SCAN-D4": -1.9, "LC-ωPBE-D3(BJ)": 15.7, "ωB97M-V in C-PCM": 0.8}, "energy_without_thermal_terms_by_ωB97M-V_kJ_per_mol": -76.7, "centre": "Si6", "centre's_charge": 2.02, "centre's_neighbours": [{"atoms": "Si6–O5", "group": "O(Si), which leaves", "length_ang": 1.613, "bond_order": 0.73, "charge": -1.03, "hydrogen_bonds_accepted": 0}, {"atoms": "Si6–O7", "group": "OH", "length_ang": 1.619, "bond_order": 0.8, "charge": -0.92, "hydrogen_bonds_accepted": 0, "angle_from_the_leaving_atom": 121}, {"atoms": "Si6–F8", "group": "F", "length_ang": 1.639, "bond_order": 0.57, "charge": -0.62, "hydrogen_bonds_accepted": 0, "angle_from_the_leaving_atom": 100}, {"atoms": "Si6–F9", "group": "F", "length_ang": 1.611, "bond_order": 0.62, "charge": -0.58, "hydrogen_bonds_accepted": 0, "angle_from_the_leaving_atom": 115}, {"atoms": "Si6–F10", "group": "F", "length_ang": 2.259, "bond_order": 0.2, "charge": -0.63, "hydrogen_bonds_accepted": 3, "angle_from_the_leaving_atom": 83}]}, {"point": "intermediate 1", "what": "an adduct", "molecules": "Si₂H₄O₅F₃⁻ + 3 H₂O", "free_energy_at_25_C_kJ_per_mol": {"ωB97M-V": -29.2, "PBE0-D3(BJ)": -25.3, "r²SCAN-D4": -33.0, "LC-ωPBE-D3(BJ)": -20.8, "ωB97M-V in C-PCM": -33.6}, "energy_without_thermal_terms_by_ωB97M-V_kJ_per_mol": -113.1, "centre": "Si6", "centre's_charge": 2.0, "centre's_neighbours": [{"atoms": "Si6–O5", "group": "O(Si), which leaves", "length_ang": 1.64, "bond_order": 0.69, "charge": -1.03, "hydrogen_bonds_accepted": 0}, {"atoms": "Si6–O7", "group": "OH", "length_ang": 1.673, "bond_order": 0.69, "charge": -0.89, "hydrogen_bonds_accepted": 1, "angle_from_the_leaving_atom": 122}, {"atoms": "Si6–F8", "group": "F", "length_ang": 1.636, "bond_order": 0.6, "charge": -0.6, "hydrogen_bonds_accepted": 0, "angle_from_the_leaving_atom": 116}, {"atoms": "Si6–F9", "group": "F", "length_ang": 1.733, "bond_order": 0.48, "charge": -0.62, "hydrogen_bonds_accepted": 1, "angle_from_the_leaving_atom": 92}, {"atoms": "Si6–F10", "group": "F", "length_ang": 1.718, "bond_order": 0.48, "charge": -0.62, "hydrogen_bonds_accepted": 1, "angle_from_the_leaving_atom": 92}], "imaginary_modes_counted_as_real_per_cm": ["22i"]}, {"point": "saddle 2", "what": "Between the two ends of its descents, Si6–O11 forms.", "unstable_mode_per_cm": "73i", "that_mode_mostly_changes": ["Si6–O11"], "free_energy_at_25_C_kJ_per_mol": {"ωB97M-V": 8.8, "PBE0-D3(BJ)": 15.8, "r²SCAN-D4": 6.1, "LC-ωPBE-D3(BJ)": 19.1, "ωB97M-V in C-PCM": 2.5}, "energy_without_thermal_terms_by_ωB97M-V_kJ_per_mol": -74.4, "centre": "Si6", "centre's_charge": 1.99, "centre's_neighbours": [{"atoms": "Si6–O5", "group": "O(Si), which leaves", "length_ang": 1.697, "bond_order": 0.61, "charge": -1.04, "hydrogen_bonds_accepted": 0}, {"atoms": "Si6–O7", "group": "OH", "length_ang": 1.698, "bond_order": 0.65, "charge": -0.88, "hydrogen_bonds_accepted": 1, "angle_from_the_leaving_atom": 89}, {"atoms": "Si6–F8", "group": "F", "length_ang": 1.698, "bond_order": 0.53, "charge": -0.64, "hydrogen_bonds_accepted": 0, "angle_from_the_leaving_atom": 166}, {"atoms": "Si6–F9", "group": "F", "length_ang": 1.688, "bond_order": 0.53, "charge": -0.6, "hydrogen_bonds_accepted": 1, "angle_from_the_leaving_atom": 90}, {"atoms": "Si6–F10", "group": "F", "length_ang": 1.64, "bond_order": 0.57, "charge": -0.61, "hydrogen_bonds_accepted": 0, "angle_from_the_leaving_atom": 99}, {"atoms": "Si6–O11", "group": "OH₂", "length_ang": 2.987, "bond_order": 0.06, "charge": -0.81, "hydrogen_bonds_accepted": 0, "angle_from_the_leaving_atom": 83}], "other_imaginary_modes_counted_as_real_per_cm": ["18i"]}, {"point": "intermediate 2", "what": "an adduct", "molecules": "Si₂H₆O₆F₃⁻ + 2 H₂O", "free_energy_at_25_C_kJ_per_mol": {"ωB97M-V": 2.8, "PBE0-D3(BJ)": 12.1, "r²SCAN-D4": -0.4, "LC-ωPBE-D3(BJ)": 11.9, "ωB97M-V in C-PCM": -3.0}, "energy_without_thermal_terms_by_ωB97M-V_kJ_per_mol": -89.8, "centre": "Si6", "centre's_charge": 1.94, "centre's_neighbours": [{"atoms": "Si6–O5", "group": "O(Si), which leaves", "length_ang": 1.728, "bond_order": 0.56, "charge": -1.05, "hydrogen_bonds_accepted": 0}, {"atoms": "Si6–O7", "group": "OH₂", "length_ang": 1.955, "bond_order": 0.35, "charge": -0.7, "hydrogen_bonds_accepted": 0, "angle_from_the_leaving_atom": 89}, {"atoms": "Si6–F8", "group": "F", "length_ang": 1.707, "bond_order": 0.51, "charge": -0.65, "hydrogen_bonds_accepted": 0, "angle_from_the_leaving_atom": 175}, {"atoms": "Si6–F9", "group": "F", "length_ang": 1.714, "bond_order": 0.49, "charge": -0.62, "hydrogen_bonds_accepted": 1, "angle_from_the_leaving_atom": 94}, {"atoms": "Si6–F10", "group": "F", "length_ang": 1.703, "bond_order": 0.51, "charge": -0.65, "hydrogen_bonds_accepted": 0, "angle_from_the_leaving_atom": 91}, {"atoms": "Si6–O11", "group": "OH", "length_ang": 1.743, "bond_order": 0.57, "charge": -0.89, "hydrogen_bonds_accepted": 1, "angle_from_the_leaving_atom": 90}]}, {"point": "saddle 3", "what": "Between the two ends of its descents, Si6–O5 breaks, H18 moves from O13 to O5, H20 moves from O11 to O13 and H23 moves from O7 to O11.", "unstable_mode_per_cm": "484i", "that_mode_mostly_changes": ["O11–H20", "O13–H20"], "free_energy_at_25_C_kJ_per_mol": {"ωB97M-V": 42.2, "PBE0-D3(BJ)": 45.3, "r²SCAN-D4": 26.8, "LC-ωPBE-D3(BJ)": 45.8, "ωB97M-V in C-PCM": 43.8}, "energy_without_thermal_terms_by_ωB97M-V_kJ_per_mol": -41.9, "centre": "Si6", "centre's_charge": 1.92, "centre's_neighbours": [{"atoms": "Si6–O5", "group": "O(Si), which leaves", "length_ang": 1.824, "bond_order": 0.46, "charge": -1.0, "hydrogen_bonds_accepted": 1}, {"atoms": "Si6–O7", "group": "OH", "length_ang": 1.786, "bond_order": 0.54, "charge": -0.87, "hydrogen_bonds_accepted": 1, "angle_from_the_leaving_atom": 88}, {"atoms": "Si6–F8", "group": "F", "length_ang": 1.714, "bond_order": 0.49, "charge": -0.66, "hydrogen_bonds_accepted": 0, "angle_from_the_leaving_atom": 89}, {"atoms": "Si6–F9", "group": "F", "length_ang": 1.72, "bond_order": 0.5, "charge": -0.66, "hydrogen_bonds_accepted": 0, "angle_from_the_leaving_atom": 176}, {"atoms": "Si6–F10", "group": "F", "length_ang": 1.727, "bond_order": 0.47, "charge": -0.65, "hydrogen_bonds_accepted": 0, "angle_from_the_leaving_atom": 89}, {"atoms": "Si6–O12", "group": "OH", "length_ang": 1.775, "bond_order": 0.56, "charge": -0.91, "hydrogen_bonds_accepted": 1, "angle_from_the_leaving_atom": 92}], "other_changing_bonds": [{"atoms": "O5–H18", "length_ang": 1.483, "bond_order": 0.2}, {"atoms": "O7–H23", "length_ang": 1.491, "bond_order": 0.21}, {"atoms": "O11–H20", "length_ang": 1.276, "bond_order": 0.36}, {"atoms": "O11–H23", "length_ang": 1.043, "bond_order": 0.63}, {"atoms": "O13–H18", "length_ang": 1.043, "bond_order": 0.63}, {"atoms": "O13–H20", "length_ang": 1.151, "bond_order": 0.48}]}, {"point": "the products' complex", "molecules": "SiH₂O₂F₃⁻ + SiH₄O₄ + 2 H₂O", "free_energy_at_25_C_kJ_per_mol": {"ωB97M-V": -18.6, "PBE0-D3(BJ)": -16.4, "r²SCAN-D4": -24.3, "LC-ωPBE-D3(BJ)": -9.2, "ωB97M-V in C-PCM": -24.5}, "energy_without_thermal_terms_by_ωB97M-V_kJ_per_mol": -105.5, "centre": "Si6", "centre's_charge": 2.01, "centre's_neighbours": [{"atoms": "Si6–O5", "group": "OH(Si), which leaves", "length_ang": 4.341, "bond_order": 0, "charge": -0.95, "hydrogen_bonds_accepted": 0}, {"atoms": "Si6–O7", "group": "OH", "length_ang": 1.675, "bond_order": 0.68, "charge": -0.88, "hydrogen_bonds_accepted": 1}, {"atoms": "Si6–F8", "group": "F", "length_ang": 1.701, "bond_order": 0.49, "charge": -0.62, "hydrogen_bonds_accepted": 1}, {"atoms": "Si6–F9", "group": "F", "length_ang": 1.64, "bond_order": 0.59, "charge": -0.61, "hydrogen_bonds_accepted": 0}, {"atoms": "Si6–F10", "group": "F", "length_ang": 1.709, "bond_order": 0.51, "charge": -0.65, "hydrogen_bonds_accepted": 0}, {"atoms": "Si6–O12", "group": "OH", "length_ang": 1.673, "bond_order": 0.68, "charge": -0.88, "hydrogen_bonds_accepted": 1}]}], "barrier": {"at_25_C_kJ_per_mol": {"ωB97M-V": 71.3, "PBE0-D3(BJ)": 70.6, "r²SCAN-D4": 59.8, "LC-ωPBE-D3(BJ)": 66.6, "ωB97M-V in C-PCM": 77.4}, "range_over_the_methods_kJ_per_mol": 17.6, "that_range_as_percent_of_ωB97M-V's_barrier": 25, "by_ωB97M-V_it_runs": "from intermediate 1 to saddle 3", "its_parts_by_ωB97M-V_kJ_per_mol": {"energy_in_a_vacuum": 136.2, "the_continuum": -65.0, "zero_point_energy": -9.5, "thermal_enthalpy": -7.2, "minus_T_times_entropy": 16.8}, "the_same_rise_by_the_structures'_B3LYP-D4_kJ_per_mol": 74.7, "the_same_rise_in_repeats_kJ_per_mol": {"ωB97M-V/def2-QZVPPD": 77.3, "ωB97M-V by Psi4": 71.0}}, "rates": [{"celsius": 25, "barrier_by_ωB97M-V_kJ_per_mol": 71.3, "log10_of_the_rate_per_second_with_1_mol_per_L_of_etchant": {"ωB97M-V": 0.3, "PBE0-D3(BJ)": 0.4, "r²SCAN-D4": 2.3, "LC-ωPBE-D3(BJ)": 1.1, "ωB97M-V in C-PCM": -0.8}, "log10_of_the_dilute_rate_constant_from_the_separate_reactants_by_ωB97M-V_L_per_mol_s": 5.4}, {"celsius": 80, "barrier_by_ωB97M-V_kJ_per_mol": 74.0, "log10_of_the_rate_per_second_with_1_mol_per_L_of_etchant": {"ωB97M-V": 1.9, "PBE0-D3(BJ)": 2.0, "r²SCAN-D4": 3.6, "LC-ωPBE-D3(BJ)": 2.6, "ωB97M-V in C-PCM": 1.0}}], "net_reaction": {"about": "That bond's reaction with the neutral reagent, between separate molecules in the continuum with no explicit water, each at 1 mol/L but for water, which is pure. Against eight measured equilibria, ωB97M-V's net reactions are 28 kJ/mol (109%) too favourable for the four in which HF replaces a borate's OH, and 6 (47%) off on average for the rest. Against the NBS tables (Wagman et al., J. Phys. Chem. Ref. Data 11, Suppl. 2, 1982), ωB97M-V in SMD hydrates a lone HF 14 kJ/mol (43%) too weakly, and a water 4 kJ/mol (16%) too strongly, which by itself makes the side with HF too high.", "smiles": "F + O[Si](O)(O)O[Si](O)(F)F >> O[Si](F)(F)F + O[Si](O)(O)O", "free_energy_at_25_C_kJ_per_mol": {"ωB97M-V": -22.5, "PBE0-D3(BJ)": -21.0, "r²SCAN-D4": -25.7, "LC-ωPBE-D3(BJ)": -18.8, "CCSD(T)": -22.6, "ωB97M-V in C-PCM": -18.9}, "energy_without_thermal_terms_by_ωB97M-V_kJ_per_mol": -11.9}, "other_saddles_or_held_points": {"about": "These are the structures' own B3LYP-D4 energies, with no thermal terms, above the reactants' complex. None is on the paths above.", "list": [{"between": ["the reactants' complex", "an adduct"], "is_a_saddle": true, "energy_kJ_per_mol": 51.2, "changing_bonds_ang": ["Si–O 2.23"]}, {"between": ["intermediate 2", "an adduct"], "is_a_saddle": true, "energy_kJ_per_mol": 66.8, "changing_bonds_ang": ["O–H 1.49", "O–H 1.48", "O–H 1.04", "O–H 1.15", "O–H 1.04", "O–H 1.27"]}, {"between": ["an adduct", "an adduct"], "is_a_saddle": true, "energy_kJ_per_mol": 89.9, "changing_bonds_ang": ["Si–F 2.13", "F–H 1.14", "O–H 1.21"]}]}, "starts_in_the_search": 9029, "series": ["Si–OSi(OH)₃, with OH or F on the centre, in which what changes is the number of F groups on the centre", "M(OH)F₂–OM(OH)₃, in which what changes is the element M", "Si(OH)F₂–OSi(OH)₃ with each etchant"], "structures_ang": {"the separate cluster": ["O -1.873 1.685 -0.777", "Si -0.954 0.345 -0.823", "O -0.607 0.201 -2.406", "O -1.655 -0.974 -0.166", "O 0.406 0.544 0.062", "Si 1.476 0.082 1.145", "O 1.828 -1.475 0.961", "F 0.938 0.383 2.619", "F 2.775 0.997 1.005", "H -2.226 1.993 0.071", "H -0.064 -0.541 -2.711", "H -2.493 -1.302 -0.526", "H 2.450 -1.937 1.546"], "the reactants' complex": ["O -0.622 -0.848 1.733", "Si 0.208 -1.729 0.649", "O -0.514 -1.908 -0.790", "O 0.393 -3.251 1.212", "O 1.681 -1.016 0.455", "Si 2.833 -0.452 -0.503", "O 2.624 1.029 -1.041", "F 3.045 -1.479 -1.720", "F 4.223 -0.529 0.290", "F 0.417 2.064 -1.058", "O -0.826 1.765 1.183", "O -3.253 1.141 -0.002", "O -1.374 0.314 -1.926", "H -0.676 0.137 1.596", "H -0.848 -1.081 -1.256", "H 0.823 -3.382 2.070", "H 1.685 1.479 -1.052", "H -0.295 1.955 0.356", "H -0.594 2.447 1.830", "H -3.627 0.384 0.474", "H -2.480 1.422 0.541", "H -0.683 0.982 -1.683", "H -2.139 0.558 -1.356"], "saddle 1": ["O -1.919 1.825 -0.675", "Si -0.948 1.105 -1.768", "O -1.690 1.117 -3.227", "O 0.451 1.886 -2.049", "O -0.662 -0.421 -1.259", "Si 0.323 -1.633 -0.857", "O -0.096 -2.703 0.283", "F 0.109 -2.611 -2.155", "F 1.890 -1.348 -1.095", "F 0.797 -0.310 0.911", "O 0.560 -2.014 2.874", "O 2.152 1.741 0.024", "O -1.301 1.009 1.804", "H -1.776 1.565 0.277", "H -2.606 0.808 -3.280", "H 1.117 1.908 -1.308", "H 0.071 -2.513 1.236", "H 0.839 -1.237 2.335", "H 1.382 -2.455 3.136", "H 2.054 2.475 0.649", "H 1.702 0.967 0.454", "H -1.936 0.370 2.161", "H -0.515 0.470 1.529"], "intermediate 1": ["O 1.040 -1.435 -1.059", "Si 1.520 0.013 -0.462", "O 1.884 1.081 -1.647", "O 2.896 -0.209 0.385", "O 0.351 0.631 0.481", "Si -1.141 0.529 1.154", "O -2.217 -0.678 0.725", "F -1.524 1.686 2.245", "F -0.560 -0.442 2.466", "F -1.837 1.508 -0.075", "O -1.567 -1.558 -1.839", "O -0.556 2.014 -2.460", "O 2.101 -1.026 2.862", "H 0.118 -1.502 -1.417", "H 1.079 1.476 -2.068", "H 2.747 -0.529 1.311", "H -2.155 -1.471 1.278", "H -1.951 -1.238 -0.991", "H 1.149 -0.798 2.800", "H -1.070 1.838 -1.643", "H -0.967 1.456 -3.138", "H 2.445 -0.474 3.581", "H -1.784 -0.871 -2.489"], "saddle 2": ["O -1.660 1.689 -0.840", "Si -2.026 0.201 -0.283", "O -2.434 -0.818 -1.515", "O -3.372 0.478 0.623", "O -0.816 -0.431 0.571", "Si 0.194 -1.780 0.773", "O 1.300 -0.786 1.593", "F 1.412 -2.957 0.652", "F -0.419 -2.457 -0.646", "F -0.671 -2.576 1.916", "O 1.632 -0.617 -1.574", "O 0.991 2.055 -1.095", "O 1.443 1.897 1.540", "H -0.703 1.886 -1.008", "H -1.860 -1.604 -1.551", "H -3.884 -0.292 0.910", "H 1.401 0.904 1.595", "H 1.246 2.114 -0.133", "H 1.421 0.338 -1.485", "H 1.394 2.817 -1.537", "H 2.139 -1.225 1.792", "H 2.328 2.132 1.858", "H 0.943 -0.968 -2.156"], "intermediate 2": ["O -1.652 1.704 -1.051", "Si -1.979 0.219 -0.442", "O -2.413 -0.833 -1.641", "O -3.303 0.514 0.496", "O -0.746 -0.390 0.384", "Si 0.450 -1.630 0.252", "O 1.515 -0.683 1.590", "F 1.705 -2.786 0.237", "F -0.463 -2.566 -0.856", "F -0.221 -2.452 1.584", "O 1.283 -0.717 -0.977", "O 1.045 1.882 -1.196", "O 1.460 1.947 1.490", "H -0.692 1.886 -1.209", "H -1.845 -1.629 -1.635", "H -3.786 -0.255 0.832", "H 1.284 -0.955 2.494", "H 0.663 2.305 1.910", "H 2.111 -1.131 -1.254", "H 1.583 2.261 -1.907", "H 1.458 0.325 1.570", "H 1.330 2.094 0.520", "H 1.214 0.890 -1.192"], "saddle 3": ["O 1.627 -0.779 -2.411", "Si 0.197 -1.182 -1.703", "O 0.135 -2.763 -1.269", "O -0.866 -0.870 -2.913", "O -0.118 -0.291 -0.378", "Si 0.699 -0.493 1.240", "O 1.182 1.223 1.127", "F -0.770 -0.073 2.016", "F 1.511 -0.579 2.754", "F 2.138 -0.983 0.420", "O -0.573 3.005 0.744", "O 0.261 -2.211 1.316", "O -1.939 1.445 -0.494", "H 2.356 -0.728 -1.771", "H 0.159 -2.801 -0.268", "H -1.780 -1.171 -2.800", "H 1.727 1.461 1.890", "H -1.250 0.663 -0.455", "H -0.203 3.691 0.166", "H -1.374 2.267 0.080", "H -0.592 -2.326 1.756", "H -2.717 1.176 0.023", "H 0.191 2.320 0.928"], "the products' complex": ["O -1.049 -0.612 -2.612", "Si 0.543 -0.409 -2.310", "O 1.222 -0.472 -3.805", "O 1.195 -1.618 -1.423", "O 0.856 1.037 -1.614", "Si 0.387 -0.728 2.325", "O -0.235 0.827 2.366", "F -0.828 -1.166 1.217", "F -0.211 -1.823 3.388", "F 1.604 -0.316 3.451", "O -2.628 -0.013 -0.505", "O 1.531 -1.230 1.212", "O -0.950 2.117 0.081", "H -1.686 -0.422 -1.871", "H 2.174 -0.639 -3.862", "H 1.307 -1.475 -0.448", "H 0.242 1.421 2.964", "H 0.191 1.464 -1.015", "H -2.147 -0.531 0.170", "H -0.997 3.077 0.207", "H 2.451 -1.110 1.490", "H -0.701 1.731 0.959", "H -2.271 0.890 -0.363"]}, "run_times": ["search by a learned potential (OrbMol-v2) plus a model of solvation, 3 runs (10 to 23 atoms): 153 to 1,648 s each on 16 vCPUs (AMD EPYC, Intel Xeon).", "convergence of saddles, with the descents to their ends, by B3LYP-D4 in C-PCM water, in PySCF, 7 runs (23 atoms): 104 to 850 s each on 8 vCPUs (AMD EPYC, Intel Xeon).", "relaxation of the lowest candidates by B3LYP-D4 in C-PCM water, in PySCF, 4 runs (23 atoms): 293 to 353 s each on 8 vCPUs (AMD EPYC).", "vibrations by B3LYP-D4 in C-PCM water, in PySCF, 8 runs (13 to 23 atoms): 144 to 839 s each on 16 vCPUs (AMD EPYC, Intel Xeon).", "relaxation of the lowest candidates by B3LYP-D4 in C-PCM water, in PySCF, 5 runs (2 to 13 atoms): 12 to 459 s each on 4 vCPUs (AMD EPYC, Intel Xeon).", "vibrations by B3LYP-D4 in C-PCM water, in PySCF, 4 runs (2 to 10 atoms): 7 to 75 s each on 4 vCPUs (AMD EPYC, Intel Xeon).", "search by a learned potential (OrbMol-v2) plus a model of solvation, 3 runs (2 to 9 atoms): 11 to 208 s each on 4 vCPUs (AMD EPYC).", "def2-TZVPD single points in PySCF, in four functionals in SMD water, and in ωB97M-V also in C-PCM and a vacuum, 12 runs (2 to 23 atoms): 11 to 1,546 s each on 4 vCPUs (AMD EPYC, Intel Xeon).", "ωB97M-V/def2-QZVPPD single point in SMD water, in PySCF, 7 runs (23 atoms): 145 to 250 s each on 16 vCPUs (AMD EPYC).", "ωB97M-V/def2-QZVPPD single point in SMD water, in PySCF, 2 runs (10 to 13 atoms): 50 to 178 s each on 4 vCPUs (AMD EPYC)."]}